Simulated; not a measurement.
{"formula": "Rb2LaScSe4", "space_group": "P2/m", "property": "refractive index and optical absorption", "method": {"name": "r²SCAN+rVV10 by independent particles, moved to HSE06's gap, without excitons, local fields, phonons or spin–orbit coupling", "program": "dft", "known_error": "In our tests on 54 crystals with direct gaps over 1.2 eV, it missed the refractive index measured below the gap by 3% on average, while Abbe numbers were about a quarter too high, and absorption near the edge was often only half the measured."}, "notes": ["r²SCAN+rVV10 misplaces the f levels of La, so the transitions from or to them are unreliable.", "The onsets share the error of HSE06's gap. In our tests on 150 semiconductors to which it gave 1 to 4 eV, HSE06 missed the measured gap by 0.3 eV on average, and was up to about 1 eV too narrow in ionic ones.", "The remaining notes are on the crystal's structure and ground state.", "The gap in r²SCAN+rVV10 is typically 20 to 30% too narrow, by our tests."], "caution": "Some of these results are doubtful; see the notes after them.", "structure": {"cell": {"a": 7.326, "b": 4.225, "c": 8.243, "beta": 107.1}, "sites": [["Rb", "1a", 0, 0, 0], ["Rb", "1e", 0.5, 0.5, 0], ["La", "1f", 0, 0.5, 0.5], ["Sc", "1g", 0.5, 0, 0.5], ["Se", "2m", 0.2564, 0, 0.6999], ["Se", "2n", 0.2893, 0.5, 0.3088]], "relaxed_in": "r²SCAN+rVV10", "starting_structure": "a calculated one from the Alexandria database"}, "values": {"refractive_index_at_long_wavelengths": 2.32, "electronic_permittivity": 5.37, "refractive_index_at_589_nm": 2.5, "refractive_index_at_589_nm_by_polarisation": {"perpendicular to the ab plane": 2.36, "along b": 2.56, "along a": 2.58}, "birefringence_at_long_wavelengths": 0.143, "birefringence_at_589_nm": 0.213, "abbe_number": null, "onset_of_direct_absorption_at_1_per_μm_eV": 2.93, "onset_above_band_gap_eV": 0.42, "onset_of_direct_absorption_at_10_per_μm_eV": 3.24, "direct_absorption_at_589_nm_per_μm": 0, "efficiency_of_an_ideal_solar_cell_0.5_μm_thick_by_direct_absorption_percent": 5.0}, "ground_state": {"method": "r²SCAN+rVV10", "program": "dft", "energy_above_hull_meV_per_atom": 37, "magnetic_order": "none"}, "notes_on_the_results": {"notes": ["Every transition is moved up by 0.54 eV, which makes the least direct gap 2.53 eV, as in HSE06. That is also its band gap, to within 0.02 eV.", "The transition across r²SCAN+rVV10's least direct gap, at Γ, is forbidden or nearly so: its Kane energy 2|p|²/m is under 0.01 eV. The first transition at that point whose mean Kane energy is 1 eV or more lies 0.80 eV higher.", "Direct absorption that is under 1 per μm, but can still matter in a thick piece, begins at the least direct gap of 2.53 eV.", "Some polarisation reaches 1 per μm at 2.88 eV, and at 3.07 eV all of them do, a spread of 0.19 eV. The first polarisation lies along b and the last at 7° from c, 90° apart.", "Up to 10 eV, the mean ε₂, smoothed by 0.1 eV, has peaks of 7.0 at 3.5 eV, 5.8 at 4.7 eV and 6.7 at 7.2 eV.", "The mean index rises by 0.1883 from 656 to 486 nm, for an Abbe number of 8.0, which doesn't count, since the crystal absorbs at or near those wavelengths.", "Sunlight (AM1.5G) offers 6.0 mA/cm² above the band gap of 2.52 eV, of which a film 500 nm thick on a mirror, with no reflection at its front, absorbs 2.5. With only the radiative loss of a perfect absorber with that gap, a film's efficiency would be 5.0%.", "Spin–orbit coupling, which is left out, narrows the least direct gap by 0.12 eV, and may move the onsets by as much."]}, "run_times": {"this_property": ["HSE06 single point with band energies (8 atoms, 48 k-points, bands at 4 k-points): 28 s on 16 vCPUs (Intel Xeon).", "r²SCAN+rVV10 single point with independent-particle optics (8 atoms, 72 k-points, 36-point k-mesh for the optics, 113 bands, k·p interpolation between the k-points): 1.8 min on 4 vCPUs (Intel Xeon).", "r²SCAN+rVV10 single point with independent-particle optics (8 atoms, 72 k-points, 1 k-point for the optics, 33 empty bands): 31 s on 4 vCPUs (Intel Xeon).", "Together these used 17 vCPU-minutes."]}}